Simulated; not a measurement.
{"formula": "Cu2Al2Te3S", "space_group": "C2", "property": "dielectric response", "method": {"name": "r²SCAN perturbation theory for the field, and r²SCAN+rVV10 finite displacements for the vibrations, at 0 K", "program": "dft"}, "notes": ["In our tests on crystals that have gaps under 1.5 eV and no Pb or Bi, the electronic permittivity was up to 40% off.", "Our six compounds of Cu had electronic permittivities 15 to 38% too high.", "The indices and the reflectance, at normal incidence, hold well below the gap and above the vibrations, and the polarisability is by Clausius and Mossotti's relation. A single permittivity is a mean over directions, and the single index and the reflectance follow from the mean electronic permittivity. The principal indices are listed lowest first, and the birefringence is their spread.", "Tensors have x along a and y in the plane of a and b, and a Born tensor is that of the atom at its site's listed position, with a row for each direction of the field. An element's sites are numbered in the structure's order.", "The listed frequencies are harmonic, at Γ and transverse, with each degenerate set given once. Stability away from Γ wasn't calculated.", "The static permittivity is for a cell that keeps its shape, so it leaves out any part from a piezoelectric strain.", "The values leave out spin–orbit coupling.", "The remaining notes are on the crystal's structure and ground state.", "r²SCAN+rVV10 puts Cu's and Ag's filled d levels too high, so such a compound's gap is typically 0.6 to 1.1 eV too narrow, and can close."], "caution": "Some of these results are doubtful; see the notes after them.", "structure": {"cell": {"a": 12.879, "b": 5.823, "c": 5.836, "beta": 116.21}, "sites": [["Cu", "4c", 0.1137, 0, 0.8369], ["Al", "4c", 0.1178, 0.4522, 0.387], ["Te", "2a", 0, 0.7277, 0], ["Te", "4c", 0.2496, 0.7212, 0.7611], ["S", "2b", 0, 0.229, 0.5]], "relaxed_in": "r²SCAN+rVV10", "starting_structure": "a calculated one from the Open Quantum Materials Database"}, "values": {"static_permittivity": 9.86, "electronic_permittivity": 8.09, "ionic_permittivity": 1.77, "refractive_index": 2.84, "principal_refractive_indices": [2.837, 2.843, 2.851], "birefringence": 0.015, "reflectance_below_the_gap": 0.23, "electronic_polarisability_Å3_per_formula_unit": 32.9, "static_permittivity_tensor": [[9.93, 0, 0.17], [0, 9.63, 0], [0.17, 0, 10.0]], "electronic_permittivity_tensor": [[8.08, 0, -0.01], [0, 8.05, 0], [-0.01, 0, 8.12]], "born_charges_e": [{"site": "Cu", "mean": 0.73, "tensor": [[0.72, 0.12, -0.07], [0.01, 0.72, 0.09], [0, -0.03, 0.75]]}, {"site": "Al", "mean": 2.52, "tensor": [[2.56, 0.05, 0.04], [0, 2.47, 0.06], [0.02, -0.12, 2.52]]}, {"site": "Te1", "mean": -1.44, "tensor": [[-0.9, 0, -0.06], [0, -1.42, 0], [-0.14, 0, -1.99]]}, {"site": "Te2", "mean": -1.45, "tensor": [[-1.41, -0.44, -0.19], [-0.5, -1.49, -0.21], [-0.19, -0.26, -1.45]]}, {"site": "S", "mean": -2.15, "tensor": [[-2.83, 0, 0.5], [0, -1.98, 0], [0.48, 0, -1.65]]}], "infrared_active_frequencies_cm-1": [63, 66, 88, 88, 96, 101, 142, 148, 152, 157, 163, 169, 203, 226, 271, 289, 310, 321, 328, 390, 392], "permittivity_that_each_adds": [0.0, 0.01, 0.01, 0.03, 0.0, 0.02, 0.03, 0.05, 0.02, 0.0, 0.06, 0.04, 0.02, 0.0, 0.04, 0.45, 0.06, 0.24, 0.17, 0.14, 0.38], "other_optical_frequencies_cm-1": [], "highest_polar_longitudinal_frequency_cm-1": 420}, "ground_state": {"method": "r²SCAN+rVV10", "program": "dft", "energy_above_hull_meV_per_atom": 33, "magnetic_order": "none"}, "notes_on_the_results": {"notes": ["The least direct gap is only 1.42 eV in r²SCAN, whose gaps are usually too narrow, so the electronic permittivity and the figures that follow from it may be too large. In our tests r²SCAN's ε∞ was 7% above measurement in GaAs, but 29% in Cu₂O, whose band edge has d states.", "Of the 1.77 that the ions add to the mean permittivity, 0.45 comes from the vibration at 289 cm⁻¹ (kinetic energy 81% Al and 17% Te), 0.38 from that at 392 cm⁻¹ (51% S and 48% Al) and 0.24 from that at 321 cm⁻¹ (89% Al). The polar vibrations' mean frequency, weighted by what each adds and taken over inverse squares, is 275 cm⁻¹. That leaves out those under 142 cm⁻¹, which together add only 0.08.", "The lowest optical vibration's kinetic energy is 47% Te and 46% Cu, and the highest one's 51% S and 48% Al."], "on_the_method": {"known_error": "In our tests against measurements, in r²SCAN, electronic permittivities over 5, in transition metals' compounds, were typically 16% too high (12 crystals), and static ones under 20 in those compounds were 13% off (10, mostly measured at room temperature)."}}, "run_times": {"this_property": ["r²SCAN+rVV10 finite-difference Γ-point phonons with their ground state (8 atoms, 128 k-points): 2.1 min on 16 vCPUs (AMD EPYC).", "r²SCAN DFPT permittivity and Born charges with their ground state (8 atoms, 128 k-points, further k-points of its own for the field's response): 69 s on 16 vCPUs (AMD EPYC).", "Together these used 52 vCPU-minutes."]}}